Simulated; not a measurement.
{"formula": "CuAlCl4", "space_group": "P-42c", "property": "lattice thermal conductivity", "of": {"temperature_K": 300}, "method": {"name": "the phonons' Boltzmann equation with three-phonon, four-phonon and isotope scattering, and wave-like tunnelling between branches, on forces from r²SCAN", "program": "The DFT code, phono3py 4.13 and FourPhonon 1.3, with our own scripts for the force constants", "known_error": "In our test of r²SCAN near 300 K on 7 crystals with such strongly damped phonons, it was typically a factor of 1.4 from the measured value, and mostly too low."}, "notes": ["The crystal is taken as perfectly ordered, and any mixing of its elements on one kind of site, as in a solid solution, would usually lower the conductivity, and greatly if their masses differ widely.", "The conductivity is a mean over directions, for the perfect lattice as it is at 0 K, whether or not that survives to this temperature.", "The force constants were fitted to the forces in 118 randomly displaced supercells, with Born charges found by perturbation theory with r²SCAN.", "The strongest bonds set the cubic forces' share, which says little of a loosely held atom.", "The carriers' medians are weighted by the heat that each mode carries, and that of the free path needn't be the product of the other two. These medians follow whichever modes still carry the heat, so more scattering can raise them.", "Branches are counted from the lowest at each wavevector.", "The phonons' mesh has 847 wavevectors, and a listed mode's share of the heat is that of all its equivalent wavevectors together. The modes nearest Γ also stand for the longer waves that the mesh misses, so their shares, and those of the lowest frequencies, depend on the mesh. The four-phonon rates are sampled at random, so the lifetime and share of a mode that is scattered mostly that way can be far off.", "Tunnelling between branches is in the conductivity, and is left out of the shares of the heat and of the medians.", "Wavevectors q are in the reciprocal axes of the conventional cell.", "The remaining notes are on the crystal's structure and ground state.", "r²SCAN puts Cu's and Ag's filled d levels too high, so such a compound's gap is typically 1 to 2 eV too narrow, and can close."], "caution": "Some of these results are doubtful; see the notes after them.", "values": {"conductivity_W_per_m_K": 0.58, "conductivity_by_axis_W_per_m_K": {"a": 0.5, "b": 0.5, "c": 0.73}, "isotopically_pure_conductivity_W_per_m_K": 0.58, "conductivity_in_100_nm_grains_W_per_m_K": 0.5, "conductivity_by_axis_within_one_100_nm_grain_W_per_m_K": {"a": 0.43, "b": 0.43, "c": 0.63}, "frequency_below_which_heat_is_carried_in_100_nm_grains_cm-1": {"50%": 28, "90%": 57}, "percent_of_heat_by_the_lowest_three_branches_in_100_nm_grains": 83, "lattice_thermal_diffusivity_mm2_per_s": 0.38, "isochoric_heat_capacity_MJ_per_m3_K": 1.52, "heat_carriers": {"median_free_path_nm": 12, "median_speed_km_per_s": 1.6, "median_lifetime_ps": 5.7, "percent_of_heat_capacity_that_carries_half_the_heat": 0.65}, "frequency_below_which_heat_is_carried_cm-1": {"50%": 25, "90%": 52}, "percent_of_heat_by_frequency_cm-1": {"0 to 10": 7, "10 to 20": 29, "20 to 30": 22, "30 to 40": 22, "40 to 50": 9, "50 to 60": 4, "60 to 70": 2, "70 to 80": 1, "over 80": 5}, "percent_of_heat_by_branch": {"1": 30, "2": 25, "3": 31, "4": 3, "5": 3, "6": 1, "7 to 36": 7}, "modes_that_carry_the_most_heat": [{"branch": 3, "at": "q = (1/11, 0, 0)", "equivalent_wavevectors": 4, "frequency_cm-1": 16, "speed_km_per_s": 2.7, "lifetime_ps": 22, "percent_of_heat": 5.0}, {"branch": 3, "at": "q = (0, 0, 1/7)", "equivalent_wavevectors": 2, "frequency_cm-1": 16, "speed_km_per_s": 3.3, "lifetime_ps": 38, "percent_of_heat": 4.9}, {"branch": 3, "at": "q = (1/11, 0, 1/7)", "equivalent_wavevectors": 8, "frequency_cm-1": 25, "speed_km_per_s": 3.2, "lifetime_ps": 7.5, "percent_of_heat": 3.8}, {"branch": 1, "at": "q = (1/11, 0, 1/7)", "equivalent_wavevectors": 8, "frequency_cm-1": 10, "speed_km_per_s": 1.3, "lifetime_ps": 35, "percent_of_heat": 3.0}, {"branch": 2, "at": "q = (1/11, 0, 1/7)", "equivalent_wavevectors": 8, "frequency_cm-1": 14, "speed_km_per_s": 1.9, "lifetime_ps": 14, "percent_of_heat": 2.6}, {"branch": 1, "at": "q = (1/11, 1/11, 1/7)", "equivalent_wavevectors": 8, "frequency_cm-1": 12, "speed_km_per_s": 1.6, "lifetime_ps": 22, "percent_of_heat": 2.5}, {"branch": 2, "at": "q = (1/11, 0, 0)", "equivalent_wavevectors": 4, "frequency_cm-1": 12, "speed_km_per_s": 2.1, "lifetime_ps": 19, "percent_of_heat": 2.5}, {"branch": 3, "at": "q = (1/11, 1/11, 1/7)", "equivalent_wavevectors": 8, "frequency_cm-1": 31, "speed_km_per_s": 3.0, "lifetime_ps": 5.6, "percent_of_heat": 2.2}], "heat_capacity_weighted_anharmonic_linewidth_percent_of_frequency": 7.6, "that_linewidth_without_four_phonon_scattering_percent": 3.6, "cubic_forces_at_classical_thermal_displacements_percent_of_harmonic": 22, "four_phonon_percent_of_heat_carrying_phonons_scattering": 29, "tunnelling_percent_of_conductivity": 25}, "structure": {"cell": {"a": 5.432, "c": 10.016}, "sites": [["Cu", "2e", 0, 0, 0], ["Al", "2b", 0.5, 0, 0.25], ["Cl", "8n", 0.2329, 0.2711, 0.6278]], "relaxed_in": "r²SCAN", "starting_structure": "a calculated one from the Materials Project"}, "ground_state": {"method": "r²SCAN", "program": "dft", "energy_above_hull_meV_per_atom": 0, "magnetic_order": "none"}, "notes_on_the_results": {"notes": ["The conductivity would be 48% higher without four-phonon scattering, and unchanged in the relaxation-time approximation.", "Our own correction for the longest sound waves, which phono3py's mesh samples poorly, gives 10% of the conductivity.", "The grains' walls are taken to scatter every phonon. The conductivity in grains includes 0.14 W/(m K) of tunnelling, which was calculated again with the walls' scattering added to the modes' widths. The values by axis within one grain include tunnelling.", "Tunnelling isn't calculated again for the mean values without four-phonon scattering and with one isotope of each element, but is held at 0.14 W/(m K).", "By the fitted force constants, the lowest optical mode at Γ is 53 cm⁻¹, moving the atoms mostly perpendicular to c, with 64% of its kinetic energy on Cu and 33% on Cl; and the lowest mode of the waves that double the cell, at Z, is 29 cm⁻¹, moving the atoms mostly perpendicular to c, with 54% of its kinetic energy on Cl and 37% on Cu. Under 40 cm⁻¹ the fit can be off by tens of cm⁻¹, and can hide a weak instability. A mode can be low because its atoms are heavy, so these shares needn't show which atom is held most loosely.", "At 300 K its phonons are strongly damped. Heat then also shifts their frequencies, which is left out, and can change the value by a third or more.", "A separate calculation of its harmonic spectrum, by frozen waves, found no imaginary mode at its own wavevectors."]}, "run_times": {"this_property": ["Drawing of randomly displaced supercells: 2 s on 4 vCPUs (Intel Xeon).", "r²SCAN single point, 72 runs: from 12 s (36 atoms, 4 k-points) to 26 s (48 atoms, 4 k-points) on 4 vCPUs (AMD EPYC), summing to 24 min.", "r²SCAN single point, 50 runs: from 7 s (60 atoms, 4 k-points) to 19 s (60 atoms, 2×2×2 k-mesh) on 16 vCPUs (AMD EPYC), summing to 9.8 min.", "r²SCAN DFPT permittivity and Born charges with their ground state (12 atoms, 36 k-points, further k-points of its own for the field's response): 15 s on 16 vCPUs (AMD EPYC).", "phono3py and FourPhonon, phonon Boltzmann transport with three-phonon scattering and randomly sampled four-phonon processes, after a fit of force constants to given forces (12 atoms, 847 three-phonon q-points): 3.2 min on 16 vCPUs (Intel Xeon).", "Together these used 5.1 vCPU-hours."]}}